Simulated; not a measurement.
{"film": "W", "face": "W(110)", "precursor": "WF6", "co_reactants": ["NH3", "H2"], "about": "A calculated cycle of thermal atomic layer deposition (ALD), in growth on one face of the film itself, so it says nothing of nucleation on another material. Its values are calculated, and use a measurement only where they say so. The precursor and the process may never have been tried, and volatility wasn't calculated. * marks an adsorbed species, (g) a gas and (s) a solid. Formulas show which atoms are joined, and no multiple bonds.", "caveat": "In rev-vdW-DF2's tests of this slab with Cl, CO and an adatom, a finer k-mesh than the energies' moved an energy of adsorption by up to 0.04 eV (2.1%), a wider cell (where the site was the same) by 0.010 eV (0.5%), and more held layers by 0.02 eV (0.8%), where the percentages are of those energies' mean size.", "series": ["Thermal ALD on W(110) with NH3 and then H2, in which the metal's precursor changes", "Thermal ALD on W(110) from WF6, in which the co-reactant changes", "Thermal ALD from WF6 and NH3 and then H2, in which the film or its face changes"], "conditions": "WF6 at 10 Pa for 2 s, then NH3 at 100 Pa for 10 s, then H2 at 100 Pa for 10 s, each followed by 5 s in vacuum.", "method": {"slab": "The slab was cut from the crystal at rev-vdW-DF2's lattice (a = 3.172 Å), and is 6.7 Å thick, with its lowest 50% of atoms held.", "dft": "Plane-wave PAW DFT in our DFT code. Each adsorbed fragment and each step was calculated alone on a slab about 11 to 14 Å wide. Learned potentials proposed poses and paths, and rev-vdW-DF2 gave the structures and the adsorbates' harmonic vibrations. r²SCAN+rVV10, optB88-vdW and RPBE are single points on those. optB88-vdW is close kin to rev-vdW-DF2, so their agreement shows little. RPBE has no dispersion, and can leave a molecule unbound on those structures, which acts as a false barrier to its landing, so its kinetics means little for bulky precursors.", "network": "The steps were listed by rule: the loss of each ligand, the scissions of small fragments, chosen transfers of H and of ligands, and the ways to volatile products. A step outside that list may be faster. A metal complex or silane that any of our cycles doses is taken only in the pose in which it lands, even where a step makes it on the face. Some have a form that is lower by 0.2 to about 2 eV, so such a step can be far too slow.", "rates": "Harmonic transition-state theory, on the adsorbates' own modes less a saddle's lowest, with those under 50 cm⁻¹ raised to that, and ideal gases with their full entropy. There's no tunnelling, and equivalent paths count once. Diffusion and a molecule's landing in its adsorbed state are assumed to have no barrier. An atom joins or leaves a solid, with no barrier, as a bare adatom. On a flat face a lone one usually lies well above the solid, so the last ligand may leave more easily at a real step or island. A metal atom can also do so with one of the face's O, as at a kink, and in a further run with one halogen. Either can give etching, which may or may not be real. Where DFT's layers of a compound film's own elements, or of Al or Zn, gather into islands, atoms also pass straight between those and the solids, which can speed etching as well as growth, though a step's values are a lone adatom's. Other atoms first have to leave theirs.", "simulation": "Our own mean-field rate equations, with 15 sites a nm² and nothing fitted to measurements, ran from the clean face for up to 100 cycles. Residues can go on building up for thousands, so even a growth that isn't marked as still changing may later fall, or stop. By-products never return, one with a metal, Si or B but no C or H leaves no faster than its vapour pressure in that functional allows (where it isn't also a reactant, and the calculated solids and 100 Pa of O2 can make it up; RPBE's is often many powers of ten above the others', and can give false etching), and the face keeps its structure. In a cycle, residues stay on top and block the face, and a solid that their chemical potentials favour is only noted. The precursor was also run by itself, on the steps that all its cycles on this face share, and once more with its metal's carbides, nitrides, oxides and phosphides free to grow and one atomic layer of the film within reach. Any carbon of its own can also become graphite, with no barrier, in a third such run, and in no other. In those three its own O, and its N except on a nitride, are crowded as its other fragments are. No other solid has a surface of its own, so the model can miss the growth of an oxide that ends a real window. The cycles ended sooner only where they repeated exactly, or were very slow to integrate. Any others are marked as still changing if their deposit varied by over 5% plus 0.005 atoms a nm² in the last 30, unless they swing. A swing's mean can depend on the time steps. Bare foreign adatoms that are under 1e-20 a site name no solid, unless the face also holds islands of them, or bare carbon chains.", "crowding": "A fragment's binding weakens as in DFT's layers of it, or of one with the same two or more atoms other than H, and steeply beyond the densest, which a small cell can make too sharp for a large ligand. Any other, and NH3, is raised by the layer's spreading pressure times its van der Waals footprint, and if it's volatile by at most its binding. Any attraction in DFT's layers is left out, unless single atoms gather into islands. A gas with a calculated vapour pressure counts as volatile above 1e-4 Pa, a sharp switch that can itself start or stop the growth. Only this cycle's own layers lend their curves, so another cycle on this face may crowd the same fragment differently. A molecule that may lie on top of the layer takes almost no room, so one that evaporates slowly can pile up past a layer. A metal complex's saddle is raised as its reactants are, and any other by the mean of its two sides. There are no hydrogen bonds between unlike species, so NH3 and H2O are hindered too much. In 5678 of our rev-vdW-DF2 calculations of a fragment or a saddle in a layer of another, made after this rule was chosen, the mean rise was 0.52 eV, and 0.80 eV by this rule, whose mean error was 0.50 eV (77% of the rises' mean size). 40% of those layers were of O, CO, Cl or F, and 75% on pure metals. A full layer can jam, since a step's products need their whole size in it, which can give a false lack of growth. Growth can be very sensitive to those sizes: making one residue 7% smaller cut one cycle's a hundredfold, and giving fragments that differ only in H their own sizes, in place of one, moved some onsets by over 200 K, in several functionals alike. The model also assumes that H crowds only H, that bare metal atoms crowd only each other, that a co-reactant's own O, N, halogen, Si, B, Al or Zn species crowd only each other (but for O beside a halide or oxide precursor), and that all the rest crowd each other. In DFT's layers those groups do crowd each other. The assumption stands in for a real layer's defects and for reactions on top of it, so the groups' amounts can add up to more than a real face holds. One further run has a single group."}, "checks_against_measurements": ["This model missed our pass mark against published processes (70% of each outcome right, and temperatures within 50 K, better than guessing their median and 75% in order). So did an earlier version, whose cases guided its changes. It ran at its own doses, on flat faces, and is fitted to no case, but wasn't built blind to any. Growth counted, self-limited or not, at any temperature that the paper tried, unless one foreign solid stayed favoured. The figures are rev-vdW-DF2's. Its new cases are too few for a pass. Of 6 processes that grew the metal, it grew it in 3, but all of those are just old cases with one more dose. In 6 that grew an oxide or a nitride, it grew no metal, but nothing else either. For 7 precursors, its temperatures of decomposition were a mean 219 K from the published ones (42% of the absolute temperature; +162 K with its sign), or 120 K (23%; +40 K) if their carbon can become graphite, against 85 K for guessing their median. Many of the published ones are only upper bounds, and one is disputed. On the old cases, which are no test of the changes, it grew the metal in 19 of the 24 that did (RPBE in 4, and rev-vdW-DF2 in 2 if every adsorbate crowds every other), and wrongly in 3 of the 11 that didn't. It was off by 78 K (16%; +58 K) in 18 lowest reported temperatures of growth, against 47 K for guessing, and by 267 K (50%; +255 K) in 8 of decomposition, or 126 K (24%; +37 K) with graphite, against 86 K. Temperatures outside 50 to 650 °C count as those ends, and without graphite 9 of the 15 precursors didn't decompose below 650 °C. Most of the processes that grew the metal burn the ligands of Ru, Rh or Ir, and none confirms the model's growth from a chloride, or of a silicide or an aluminide.", "The model also missed our pass mark on published processes for Co, Cu, Ni, Pt, W and four nitrides, with no silicide or aluminide among them. They were listed beforehand, but the model was then changed after runs on closely related cycles, and a few weren't calculated. In rev-vdW-DF2 it grew the metal in 13 of 15 that did (7 if every adsorbate crowds every other, and 4 in RPBE), though two of those were only a Cu precursor's own decomposition. The count stayed at 13 until more of nitrogen's steps were added, which made it 14, but that came after these results had been seen, so the gain is no test. It grew the metal in just 2 of 12 more that had been set aside as poorer tests. It grew a conducting nitride in 2 of 10 that did, and only from 450 °C. Of 28 that gave an oxide, another nitride or nothing, it wrongly grew the conductor in 11 (4 with that crowding), and nothing in 14. With O₂ or O₃ as the only co-reactant, all 12 processes of Co, Cu, Ni and W really gave oxides, but it gave the metal in 7. It was off by a mean 122 K (23% of the absolute temperature; +89 K with its sign) in 11 lowest reported temperatures of growth, most of all on the nitrides, against 79 K for guessing their median. In 11 temperatures of decomposition, many only bounds and none on Cu or Ni, it was off by 264 K (51%; +264 K), or 135 K (26%; +84 K) with graphite, against 66 K. Those figures count as 650 °C the 2 that didn't grow below that, and the 7 that didn't decompose (1 with graphite).", "Against the tabulated enthalpies of 26 whole reactions of 12 precursors (halides, carbonyls and RuO₄), for each molecule of precursor, the mean absolute error was 1.57 eV (47% of the mean size) in rev-vdW-DF2, 1.59 (47%) in r²SCAN+rVV10, 1.94 (57%) in optB88-vdW and 1.76 (52%) in RPBE. Every one was too far uphill in every method, so the methods' spread doesn't show this error. VASP repeated three of them in all but RPBE, and was a further 0.05 to 0.36 eV uphill (2% to 13% of the error). In rev-vdW-DF2, 93 differences between them of over 0.3 eV (5.1 on average) were 15% off, and 95% had the right sign. So rev-vdW-DF2 missed our pass mark (0.5 eV and 15%). For 3 that burn two precursors' ligands, the mean absolute error was 5.53 eV (8.9% of the mean size) in rev-vdW-DF2, 4.46 (7.1%) in r²SCAN+rVV10, 5.67 (9.1%) in optB88-vdW and 4.88 (7.8%) in RPBE. So rev-vdW-DF2 missed our pass mark (the same).", "Against 15 barriers of small molecules on Ru, Rh, Ir and NiAl, derived from measurements (three are those of functionals that match molecular beams, one of them RPBE), the mean absolute error was 0.41 eV (46% of the mean size) in rev-vdW-DF2, 0.50 (55%) in r²SCAN+rVV10, 0.35 (39%) in optB88-vdW and 0.16 (18%) in RPBE. On average rev-vdW-DF2 put the 7 from the gas 0.56 eV (77%) too low, the 5 splittings on the surface 0.29 eV (31%) too low and the 3 recombinations 0.28 eV (22%) too high. In rev-vdW-DF2, 29 differences between them of over 0.2 eV (0.87 on average) were 58% off, and 86% had the right sign. So rev-vdW-DF2 missed our pass mark (0.2 eV and 25%, with differences under 50% off and 85% right in sign). RPBE met it. Trends between faces are barely tested. No measured case had a halogen, a precursor or a large ligand, or was on Mo or a silicide.", "Against 9 binding energies of H, O and small molecules on Ru, Rh and Ir, derived from measurements, the mean absolute error was 0.33 eV (29% of the mean size) in rev-vdW-DF2, 0.49 (43%) in r²SCAN+rVV10, 0.33 (29%) in optB88-vdW and 0.29 (25%) in RPBE. In rev-vdW-DF2, all of them were too strong. RPBE's error is mostly that of NH₃ and two alkanes, which it binds too weakly or not at all. In rev-vdW-DF2, 7 differences between them of over 0.2 eV (0.61 on average) were 25% off, and 100% had the right sign. So rev-vdW-DF2 missed our pass mark (0.2 eV and 25%, with differences under 50% off and 85% right in sign). Trends between faces are barely tested. No measured case had a halogen, a precursor or a large ligand, or was on Mo or a compound."], "this_network": {"fragments": 22, "steps": {"with a saddle": 28, "with an estimated top": 3, "dropped, since a fragment of theirs falls apart by itself": 1}, "layers": 6}, "how_steps_are_given": "Each functional's list is the reaction energy and the barrier (electronic, in eV), and log10 of the rate constant per second at 200, 300 and 400 °C. All are for the bare face, and count from reactants that lie apart, so crowding changes them. A rate is the constant times each reactant's coverage, and a landing's is for one site at its dose's pressure. The bonds and the prefactor are rev-vdW-DF2's, and the prefactor goes with the electronic barrier at 300 °C. The lists of fastest steps rank only scissions, chosen transfers and desorption, and not additions or most other reverse steps, which may be faster.", "cycle": {"simulation": "rev-vdW-DF2's at 325 °C", "outcome": "self-limited growth", "its last cycle's balance for each W atom, to two figures, without traces but with side reactions, which an endless supply of gas can make huge": "WF6(g) + 2.5 NH3(g) → W(s) + 0.74 H2(g) + 1.2 N2(g) + 6 HF(g)", "route": "One closed route along that cycle's net flows, for one unit of W. Others run beside it, so its net reaction needn't be the balance. On balance this route takes up no NH3.", "net": {"reaction": "WF6(g) + 3 H2(g) → W(s) + 6 HF(g)", "electronic energy, and free energy at 200, 300 and 400 °C with each gas at 1 bar, in eV": {"rev-vdW-DF2": [2.76, 1.55, 1.22, 0.9], "r²SCAN+rVV10": [2.93, 1.72, 1.39, 1.07], "optB88-vdW": [3.24, 2.03, 1.7, 1.38], "RPBE": [2.48, 1.27, 0.95, 0.62]}, "agreement": "The functionals agree on the sign at 300 °C, where they differ by up to 0.75 eV, or 57% of its mean size.", "by_other_methods": {"about": "Enthalpy at 298 K, partly from measurement. The gases and the solid's free atoms are in each method, in Gaussians, with rev-vdW-DF2's vibrations. The atoms condense by their elements' measured enthalpies of sublimation (CRC Handbook, 2000), and a compound forms from its elements in rev-vdW-DF2. It has no spin–orbit coupling, whose lowering of a heavy atom would put deposition further downhill. No rate or simulation uses it. Against the tabulated enthalpies of 12 reductions of gaseous halides and oxides by H₂, the mean absolute error was 0.46 eV (20% of the mean size) in ωB97M-V, 0.55 (23%) in ωB97M(2) and 0.35 (15%) in CCSD(T). So ωB97M-V missed our pass mark (0.5 eV and 15%). On the 26 reactions by which the slabs' methods were checked, the mean absolute error was 0.72 eV (21% of the mean size) in ωB97M-V, 0.85 (25%) in ωB97M(2) and 0.32 (9.4%) in CCSD(T). On the 3 that burn ligands, the mean absolute error was 1.68 eV (2.7% of the mean size) in ωB97M-V, 1.68 (2.7%) in ωB97M(2) and 0.32 (2.1%) in CCSD(T) (on the 1 that gave a value). No scored case had Rh or Ir.", "enthalpy_at_25_°C_eV": {"CCSD(T)": 1.75, "ωB97M-V": 1.78, "ωB97M(2)": 2.2}}}, "doses": [{"dose": "WF6", "sum": "WF6(g) → W(s) + 6 F*", "steps": [{"step": "WF6(g) → WF6*", "rev-vdW-DF2": [-1.14, 0.0, 3.7, 3.6, 3.6], "r²SCAN+rVV10": [-1.62, 0.0, 3.7, 3.6, 3.6], "optB88-vdW": [-1.32, 0.0, 3.7, 3.6, 3.6], "RPBE": [-0.17, 0.0, 2.7, 2.5, 2.5]}, {"step": "WF6* → WF5* + F*", "rev-vdW-DF2": [-1.99, 0.0, 13.0, 13.1, 13.1], "r²SCAN+rVV10": [-2.14, 0.0, 13.0, 13.1, 13.1], "optB88-vdW": [-1.86, 0.0, 13.0, 13.1, 13.1], "RPBE": [-1.49, 0.0, 12.4, 12.1, 12.0], "bonds_at_the_saddle": "W–F 2.18 Å", "log10_prefactor": 13.1}, {"step": "WF5* → WF4* + F*", "rev-vdW-DF2": [-0.54, 0.29, 9.2, 9.8, 10.1], "r²SCAN+rVV10": [-0.55, 0.28, 9.3, 9.9, 10.2], "optB88-vdW": [-0.55, 0.28, 9.3, 9.9, 10.2], "RPBE": [-0.55, 0.35, 8.5, 9.2, 9.6], "bonds_at_the_saddle": "W–F 2.09 Å", "log10_prefactor": 12.3}, {"step": "WF4* → WF3* + F*", "rev-vdW-DF2": [-0.26, 0.67, 5.8, 7.1, 7.9], "r²SCAN+rVV10": [-0.26, 0.74, 5.1, 6.5, 7.4], "optB88-vdW": [-0.24, 0.67, 5.8, 7.1, 7.9], "RPBE": [-0.27, 0.73, 5.3, 6.6, 7.5], "bonds_at_the_saddle": "W–F 2.48 Å", "log10_prefactor": 13.0}, {"step": "WF3* → WF2* + F*", "rev-vdW-DF2": [-0.03, 0.67, 6.2, 7.4, 8.3], "r²SCAN+rVV10": [-0.02, 0.72, 5.6, 6.9, 7.9], "optB88-vdW": [-0.03, 0.66, 6.3, 7.5, 8.4], "RPBE": [0.12, 0.59, 7.0, 8.1, 8.8], "bonds_at_the_saddle": "W–F 2.92 Å", "log10_prefactor": 13.3}, {"step": "WF2* → WF* + F*", "rev-vdW-DF2": [0.23, 0.71, 5.9, 7.2, 8.1], "r²SCAN+rVV10": [0.23, 0.79, 5.0, 6.5, 7.5], "optB88-vdW": [0.23, 0.71, 5.9, 7.2, 8.2], "RPBE": [0.08, 0.51, 8.1, 9.0, 9.7], "bonds_at_the_saddle": "W–F 2.59 Å", "log10_prefactor": 13.5}, {"step": "WF* → W* + F*", "rev-vdW-DF2": [0.62, 0.96, 2.4, 4.1, 5.4], "r²SCAN+rVV10": [0.65, 1.06, 1.3, 3.2, 4.6], "optB88-vdW": [0.61, 0.93, 2.6, 4.4, 5.6], "RPBE": [0.86, 1.13, 0.5, 2.6, 4.1], "bonds_at_the_saddle": "W–F 3.23 Å", "log10_prefactor": 12.5}, {"step": "W* → W(s)", "reaction_energy_eV": {"rev-vdW-DF2": -1.3, "r²SCAN+rVV10": -1.36, "optB88-vdW": -1.22, "RPBE": -1.2}}]}, {"dose": "H2", "sum": "3 H2(g) + 6 F* → 6 HF(g)", "steps": [{"step": "H2(g) → H2*", "times": "3", "rev-vdW-DF2": [-0.43, 0.0, 5.8, 5.7, 5.7], "r²SCAN+rVV10": [-0.58, 0.0, 5.8, 5.7, 5.7], "optB88-vdW": [-0.37, 0.0, 5.8, 5.7, 5.7], "RPBE": [-0.25, 0.0, 5.8, 5.7, 5.7]}, {"step": "H2* → 2 H*", "times": "3", "rev-vdW-DF2": [-1.03, 0.04, 13.0, 13.1, 13.0], "r²SCAN+rVV10": [-1.21, 0.02, 13.0, 13.1, 13.1], "optB88-vdW": [-1.0, 0.06, 12.9, 12.9, 12.9], "RPBE": [-1.01, 0.05, 13.0, 13.0, 13.0], "bonds_at_the_saddle": "H–H 1.05 Å", "log10_prefactor": 13.4}, {"step": "F* + H* → HF*", "times": "6", "rev-vdW-DF2": [1.61, 1.69, -4.2, -1.1, 1.1], "r²SCAN+rVV10": [1.81, 1.89, -6.3, -2.8, -0.4], "optB88-vdW": [1.64, 1.74, -4.6, -1.5, 0.8], "RPBE": [1.44, 1.58, -3.0, -0.1, 2.0], "bonds_at_the_saddle": "F–H 1.15 Å", "log10_prefactor": 13.8}, {"step": "HF* → HF(g)", "times": "6", "rev-vdW-DF2": [0.31, 0.31, 11.0, 11.5, 11.8], "r²SCAN+rVV10": [0.41, 0.41, 9.9, 10.6, 11.1], "optB88-vdW": [0.31, 0.31, 11.0, 11.5, 11.8], "RPBE": [0.04, 0.04, 13.0, 13.1, 13.1], "log10_prefactor": 14.2}]}]}, "competing_reactions": {"fastest_steps_of_each_reactant_and_ligand": {"WF6*": [{"step": "WF6* → WF5* + F*", "values": "as above"}, {"step": "WF6* + H* → WF5* + HF*", "note": "Its top isn't a converged saddle, but is held where a learned potential's was. In DFT further bonds parted beyond its top.", "rev-vdW-DF2": [-0.37, 4.4, 5.8, 6.9], "r²SCAN+rVV10": [-0.33, 0.83, 3.8, 5.4, 6.5], "optB88-vdW": [-0.22, 4.4, 5.9, 6.9], "RPBE": [-0.05, 0.65, 5.7, 6.9, 7.8], "log10_prefactor": 12.6}, {"step": "WF6* → WF6(g)", "rev-vdW-DF2": [1.14, 1.14, 3.7, 5.6, 7.0], "r²SCAN+rVV10": [1.62, 1.62, -1.5, 1.4, 3.4], "optB88-vdW": [1.32, 1.32, 1.8, 4.1, 5.7], "RPBE": [0.17, 0.17, 13.0, 13.1, 13.1], "log10_prefactor": 15.7}], "NH3*": [{"step": "NH3* + N* → NH2* + NH*", "rev-vdW-DF2": [-0.66, 0.54, 7.7, 8.4, 8.9], "r²SCAN+rVV10": [-0.66, 0.58, 7.2, 8.0, 8.6], "optB88-vdW": [-0.64, 0.56, 7.4, 8.2, 8.7], "RPBE": [-0.48, 0.65, 6.5, 7.4, 8.1], "bonds_at_the_saddle": "N–H 1.23 Å, N–H 1.42 Å", "log10_prefactor": 13.1}, {"step": "NH3* → NH2* + H*", "rev-vdW-DF2": [-0.87, 0.86, 4.8, 6.1, 7.0], "r²SCAN+rVV10": [-1.01, 0.85, 4.9, 6.1, 7.0], "optB88-vdW": [-0.84, 0.92, 4.1, 5.5, 6.5], "RPBE": [-0.72, 1.0, 3.3, 4.8, 5.9], "bonds_at_the_saddle": "N–H 1.33 Å", "log10_prefactor": 13.6}, {"step": "NH3* → NH3(g)", "rev-vdW-DF2": [1.21, 1.21, 3.5, 5.5, 6.9], "r²SCAN+rVV10": [1.33, 1.33, 2.2, 4.4, 6.0], "optB88-vdW": [1.2, 1.2, 3.6, 5.6, 7.0], "RPBE": [0.76, 0.76, 8.3, 9.5, 10.3], "log10_prefactor": 16.2}], "H2*": [{"step": "H2* → 2 H*", "values": "as above"}, {"step": "H2* → H2(g)", "rev-vdW-DF2": [0.43, 0.43, 10.3, 11.0, 11.5], "r²SCAN+rVV10": [0.58, 0.58, 8.8, 9.7, 10.4], "optB88-vdW": [0.37, 0.37, 11.0, 11.5, 11.9], "RPBE": [0.25, 0.25, 12.2, 12.6, 12.8], "log10_prefactor": 14.8}, {"step": "H2* + F* → HF* + H*", "rev-vdW-DF2": [0.59, 0.84, 3.8, 5.3, 6.3], "r²SCAN+rVV10": [0.6, 0.93, 2.7, 4.4, 5.6], "optB88-vdW": [0.65, 0.86, 3.5, 5.1, 6.2], "RPBE": [0.43, 4.5, 5.9, 6.8], "bonds_at_the_saddle": "H–H 1.17 Å, H–F 1.08 Å", "log10_prefactor": 12.7}]}, "the_precursor_alone": {"about": "One dose and purge of the precursor on the clean face at 400 °C, in rev-vdW-DF2's simulation.", "gases_given_off_less_taken_up_per_nm2": {"WF6(g)": -2.4, "WF5(g)": 0.21}, "left_on_each_nm2": {"F*": 13}, "doubt": "For its gases to leave at 400 °C, the model's crowding has to weaken their binding: WF5's by at least 1.1 eV. On a real face they may stay, or react in another way.", "one_of_its_routes": "WF6(g) → W(s) + 6 F*", "steps": [{"step": "WF6(g) → WF6*", "values": "as above"}, {"step": "WF6* → WF5* + F*", "values": "as above"}, {"step": "WF5* → WF4* + F*", "values": "as above"}, {"step": "WF4* → WF3* + F*", "values": "as above"}, {"step": "WF3* → WF2* + F*", "values": "as above"}, {"step": "WF2* → WF* + F*", "values": "as above"}, {"step": "WF* → W* + F*", "values": "as above"}, {"step": "W* → W(s)", "values": "as above"}]}, "by_thermodynamics": {"about": "Each reactant's most favourable overall reaction by itself or with the film, whatever its rate, among the calculated solids and this network's gases, by rev-vdW-DF2's free energy at 300 °C.", "WF6": "none", "NH3": {"reaction": "2 W(s) + NH3(g) → W2N(s) + 3/2 H2(g)", "electronic energy, and free energy at 200, 300 and 400 °C with each gas at 1 bar, in eV": {"rev-vdW-DF2": [0.04, -0.4, -0.43, -0.46], "r²SCAN+rVV10": [0.22, -0.22, -0.25, -0.29], "optB88-vdW": [-0.04, -0.48, -0.51, -0.54], "RPBE": [0.71, 0.27, 0.24, 0.21]}, "agreement": "The functionals disagree on the sign at 300 °C, where they differ by up to 0.75 eV, or 210% of its mean size."}, "H2": "none"}, "decomposition_in_the_gas": {"method": "Single points in Gaussian bases in our DFT code, on PBE0-D3(BJ) structures, for the single steps that a search with the learned potential OrbMol-v2 found likeliest. Saddles have transition-state theory's rates, and bonds that break without one a ceiling, from rejoining at every collision. The rates are for 10 Pa of the vapour in 100 Pa of N2, and are forward ones alone, so less is lost where the products rejoin. Surfaces, chains and routes of several steps aren't counted, and can be far faster. Against 5 measured rates of silanes' and aluminium alkyls' eliminations at high pressure, the rates were off by a mean factor of 18.1 in ωB97M-V, 19.8 in PBE0-D3(BJ) and 86.0 in r²SCAN-D4. As free-energy barriers, in ωB97M-V, 8 differences between them of over 0.2 eV (0.68 on average) were 29% off, and 100% had the right sign. So ωB97M-V missed our pass mark (tenfold, with differences under 50% off and 85% right in sign). No transition metal's rate was checked, nor the slowing at low pressure. These rates aren't in the simulation.", "WF6": {"fastest_at_400_°C": "WF6 → WF5 + F", "log10 of a ceiling on the calculated channels' forward rate per second at 200, 300 and 400 °C": {"ωB97M-V": [-33.5, -24.4, -18.0], "PBE0-D3(BJ)": [-33.9, -24.7, -18.2], "r²SCAN-D4": [-38.8, -28.7, -21.6], "ωB97M(2)": [-34.9, -25.5, -18.9], "CCSD(T)": [-35.2, -25.7, -19.1]}}, "NH3": {"fastest_at_400_°C": "NH3 → NH2 + H", "log10 of a ceiling on the calculated channels' forward rate per second at 200, 300 and 400 °C": {"ωB97M-V": [-38.2, -29.6, -23.6], "PBE0-D3(BJ)": [-36.8, -28.6, -22.7], "r²SCAN-D4": [-36.3, -28.1, -22.3], "ωB97M(2)": [-38.4, -29.8, -23.8], "CCSD(T)": [-37.9, -29.4, -23.5]}}, "H2": {"fastest_at_400_°C": "H2 → 2 H", "log10 of a ceiling on the calculated channels' forward rate per second at 200, 300 and 400 °C": {"ωB97M-V": [-39.8, -31.6, -25.8], "PBE0-D3(BJ)": [-38.0, -30.1, -24.5], "r²SCAN-D4": [-39.4, -31.3, -25.6], "ωB97M(2)": [-39.8, -31.6, -25.8], "CCSD(T)": [-40.2, -31.9, -26.1]}}}}, "simulated_growth": {"about": "Simulated every 25 °C. Growth is the metal's atoms a nm² in the last cycle, and counts from 0.15. It's unlimited, as in chemical vapour deposition, if it's over 30 or if a dose of the precursor by itself still deposits over a quarter as much after 200 to 1,900 s of it, on the shared steps, which lack any traps or routes that this cycle's add. That deposit may then still be changing, by tenfold or more. What one reactant deposits otherwise is named at about that share, and etching is a net loss of the metal. Such rates assume an endless supply of gas. Self-limited growth needn't be saturated, since the cycle may clear the residues that stop a reactant by itself. A window is where growth is self-limited, the metal's share of the deposit is within 9 at.% of the film's, the precursor doesn't go on depositing with its residues, and no foreign solid is named. One is named only if it's favoured at the end of every dose (in unlimited growth, of the precursor's), among the elements and the incomplete set of compounds, nearly all binary, that were calculated. The face also has to hold over one atom a nm² of each of its foreign elements, even if only in whole ligands, so a solid may be favoured within a window too. Of several, the one that gains most for each of its atoms is named, though another may be more stable. All four functionals put every checked deposition from a halide, a carbonyl or RuO4 too far uphill, by about half of its enthalpy's mean size, so a lack of growth, or etching, may be false even where they agree.", "doubt": "Near or below the simulated amounts of NH* and N*, DFT's layers rebuild the face or react, so their saturation is unsure, and a real face may go on reacting.", "rev-vdW-DF2": {"outcomes": {"50 to 75 °C": "no growth of W", "100 to 175 °C": "no growth of W, with solid W2N favoured", "200 °C": "no growth of W", "225 to 550 °C": "self-limited growth", "575 to 650 °C": "etching"}, "°C": [100, 150, 200, 250, 300, 350, 400], "W in a cycle": [0, 0, 0.043, 0.91, 2.1, 2.2, 2.2], "W from the precursor alone": [0, 0, 0, 0.028, 0.01, 0, 0], "at_200_°C_where_the_cycles_give_no_growth": {"left_on_each_nm2": {"N*": 13, "F*": 3.4, "WF3*": 2.7, "H*": 2.4}, "most_limiting_step": "F* + H* → HF*, in the dose and purge of H2. Its barrier on the bare face is 1.69 eV. Made ten times faster both ways, it raises the growth a few cycles later from 0.043 to 0.57, the most of 12 tried that pile up no residue. Over the last 20 of 200 more cycles the mean growth is 0.57 with that haste, and 0.043 without."}}, "r²SCAN+rVV10": {"outcomes": {"50 to 100 °C": "no growth of W", "125 to 200 °C": "no growth of W, with solid W2N favoured", "225 to 250 °C": "no growth of W", "275 to 650 °C": "self-limited growth"}, "°C": [100, 150, 200, 250, 300, 350, 400], "W in a cycle": [0, 0, 0, 0.057, 2.0, 2.1], "W from the precursor alone": [0, 0, 0, 0, 0.016, 0, 0], "at_250_°C_where_the_cycles_give_no_growth": {"left_on_each_nm2": {"N*": 14, "H*": 5.3, "F*": 4.8, "WF3*": 2.2}, "most_limiting_step": "F* + H* → HF*, in the dose and purge of H2. Its barrier on the bare face is 1.89 eV. Made ten times faster both ways, it raises the growth a few cycles later from 0.057 to 0.59, the most of 12 tried that pile up no residue. Over the last 20 of 200 more cycles the mean growth is 0.59 with that haste, and 0.057 without."}}, "optB88-vdW": {"outcomes": {"50 to 75 °C": "no growth of W", "100 to 225 °C": "no growth of W, with solid W2N favoured", "250 to 525 °C": "self-limited growth", "550 to 650 °C": "etching"}, "°C": [100, 150, 200, 250, 300, 350, 400], "W in a cycle": [0, 0, 0.016, 0.37, 1.3, 2.1, 2.1], "W from the precursor alone": [0, 0, 0, 0.028, 0, 0, 0], "at_225_°C_where_the_cycles_give_no_growth": {"left_on_each_nm2": {"N*": 14, "F*": 8.6, "WF3*": 1.0, "WF4*": 0.25}, "most_limiting_step": "F* + H* → HF*, in the dose and purge of H2. Its barrier on the bare face is 1.74 eV. Made ten times faster both ways, it raises the growth a few cycles later from 0.094 to 0.54, the most of 12 tried that pile up no residue. Over the last 20 of 200 more cycles the mean growth is 0.54 with that haste, and 0.094 without."}}, "RPBE": {"outcomes": {"50 to 175 °C": "no growth of W", "200 to 400 °C": "self-limited growth", "425 to 650 °C": "etching"}, "°C": [100, 150, 200, 250, 300, 350, 400], "W in a cycle": [0, 0, 0.32, 1.4, 1.6, 1.3, 0.25], "W from the precursor alone": [0, 0, 0.0093, 0.0079, -0.041, -0.28, -1.3], "at_175_°C_where_the_cycles_give_no_growth": {"left_on_each_nm2": {"N*": 8.0, "F*": 3.7, "WF3*": 2.4, "H*": 0.12}, "most_limiting_step": "F* + H* → HF*, in the dose and purge of H2. Its barrier on the bare face is 1.58 eV. Made ten times faster both ways, it raises the growth a few cycles later from 0.058 to 0.45, the most of 9 tried that pile up no residue. Over the last 20 of 200 more cycles the mean growth is 0.41 with that haste, and 0.058 without."}}, "rev-vdW-DF2, if every adsorbate crowds every other": {"50 to 125 °C": "no growth of W", "150 to 300 °C": "no growth of W, with solid W2N favoured", "325 to 375 °C": "no growth of W", "400 to 550 °C": "self-limited growth", "575 to 650 °C": "etching"}, "rev-vdW-DF2, if a metal atom can join or leave the film with one halogen, as at a kink": {"50 to 75 °C": "no growth of W", "100 to 175 °C": "no growth of W, with solid W2N favoured", "200 to 550 °C": "self-limited growth", "575 to 650 °C": "etching"}}, "one_simulated_cycle": {"about": "Cycle 3 of rev-vdW-DF2's simulation at 325 °C, on each nm². Only the largest amounts are given.", "doses": [{"dose": "WF6", "gases_given_off_less_taken_up": {"WF6(g)": -2.2, "N2(g)": 0.18, "WF5(g)": 0.021}, "left_after_its_purge": {"F*": 13, "N*": 9.3}}, {"dose": "NH3", "gases_given_off_less_taken_up": {"H2(g)": 7.9, "NH3(g)": -5.4, "N2(g)": 2.3, "HF(g)": 0.51}, "left_after_its_purge": {"F*": 12, "N*": 10}}, {"dose": "H2", "gases_given_off_less_taken_up": {"HF(g)": 12, "H2(g)": -6.2, "N2(g)": 0.21}, "left_after_its_purge": {"N*": 9.6}}]}, "simulated_window_up_to_400_°C": {"rev-vdW-DF2": "225 to 400 °C", "r²SCAN+rVV10": "275 to 400 °C", "optB88-vdW": "250 to 400 °C", "RPBE": "200 to 400 °C", "agreement": "All have one, and share 275 to 400 °C.", "rev-vdW-DF2, if every adsorbate crowds every other": "400 °C", "rev-vdW-DF2, if a metal atom can join or leave the film with one halogen, as at a kink": "200 to 400 °C", "solids_within_a_cycle": "At 325 °C rev-vdW-DF2 favours solid W2N after NH3, by 0.07 eV an atom. The model keeps such atoms on top, for another dose to remove, so a real film may be less pure, or that solid."}}